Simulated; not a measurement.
{"formula": "CaAgScS3", "space_group": "Cmcm", "property": "electric field gradients and quadrupole couplings", "method": {"name": "r²SCAN", "program": "dft", "known_error": "In our tests on 74 crystals, 83 quadrupole couplings of various elements lay typically 10% from the measured ones, and within 25% four times in five, though small ones can be far off."}, "notes": ["The gradients are for atoms at rest. Vzz is the tensor's principal value of largest size. A coupling is the size of eQVzz/h, for the isotope's tabulated quadrupole moment Q (Stone, IAEA, INDC(NDS)-0833, 2021). A site's number counts its element's sites in the structure's order.", "The remaining notes are on the crystal's structure and ground state.", "r²SCAN puts Cu's and Ag's filled d levels too high, so such a compound's gap is typically 0.6 to 1.1 eV too narrow, and can close."], "structure": {"cell": {"a": 3.831, "b": 12.755, "c": 10.016}, "sites": [["Ag", "4c", 0, 0.4726, 0.25], ["Ca", "4c", 0, 0.7551, 0.25], ["Sc", "4a", 0, 0, 0], ["S", "4c", 0, 0.0963, 0.25], ["S", "8f", 0, 0.3628, 0.0509]], "relaxed_in": "r²SCAN", "starting_structure": "a calculated one from the Open Quantum Materials Database"}, "values": {"sites": {"Ag": {"Vzz_1e21_V_per_m2": 4.85, "asymmetry": 0.38}, "Ca": {"Vzz_1e21_V_per_m2": 1.49, "asymmetry": 0.56, "isotope": "43Ca", "quadrupole_coupling_size_MHz": 1.47, "highest_NQR_line_MHz": 0.305}, "Sc": {"Vzz_1e21_V_per_m2": 2.82, "asymmetry": 0.05, "Vzz_axis": "along c", "isotope": "45Sc", "quadrupole_coupling_size_MHz": 15.0, "highest_NQR_line_MHz": 3.22}, "S1": {"Vzz_1e21_V_per_m2": 2.51, "asymmetry": 0.56, "isotope": "33S", "quadrupole_coupling_size_MHz": 4.22, "highest_NQR_line_MHz": 2.21}, "S2": {"Vzz_1e21_V_per_m2": 4.39, "asymmetry": 0.3, "isotope": "33S", "quadrupole_coupling_size_MHz": 7.37, "highest_NQR_line_MHz": 3.74}}}, "ground_state": {"method": "r²SCAN", "program": "dft", "energy_above_hull_meV_per_atom": 125, "magnetic_order": "none"}, "notes_on_the_results": {"notes": ["Among the atoms of Sc, Vzz lies along 2 different directions."]}, "run_times": {"this_property": ["r²SCAN single point with electric field gradients (12 atoms, 160 k-points): 23 s on 4 vCPUs (Intel Xeon)."]}}